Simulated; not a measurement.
{"formula": "Sr4Bi2O9", "space_group": "P2_1/c", "property": "point defect", "of": {"defect": "Li on Sr's site", "site": ["Sr", "4e", 0.1592, 0.001, 0.6673]}, "method": {"name": "DD-RSH-CAM supercell at one k-point, with the atoms held where r²SCAN left them after a search in PBEsol, and corrected for its size", "program": "VASP 6.6.1, with our DFT code for the band gap and the permittivities, and pydefect 0.10.1 for the correction", "known_error": "Four deep acceptors' levels were 0.4 to 1.2 eV deeper than measured."}, "notes": ["The remaining notes are on the crystal's structure and ground state.", "The gap in r²SCAN is typically 20 to 30% too narrow, by our tests."], "caution": "Some of these results are doubtful; see the notes after them.", "structure": {"cell": {"a": 8.45, "b": 6.124, "c": 19.716, "beta": 114.96}, "sites": [["Sr", "4e", 0.0718, 0.0525, 0.8293], ["Sr", "4e", 0.1592, 0.001, 0.6673], ["Sr", "4e", 0.2499, 0.5528, 0.0097], ["Sr", "4e", 0.4177, 0.0477, 0.1667], ["Bi", "2a", 0, 0, 0], ["Bi", "2b", 0.5, 0, 0], ["Bi", "4e", 0.3303, 0.5069, 0.8376], ["O", "4e", 0.0912, 0.2107, 0.5548], ["O", "4e", 0.143, 0.6637, 0.5986], ["O", "4e", 0.1518, 0.0513, 0.3792], ["O", "4e", 0.194, 0.1896, 0.2462], ["O", "4e", 0.2166, 0.7133, 0.2788], ["O", "4e", 0.2256, 0.5388, 0.4666], ["O", "4e", 0.4623, 0.0336, 0.6907], ["O", "4e", 0.4697, 0.2046, 0.9065], ["O", "4e", 0.4967, 0.7176, 0.9353]], "relaxed_in": "r²SCAN", "starting_structure": "a guess, made by putting other elements into another crystal's structure, and relaxing or resizing it with learned potentials"}, "values": {"stable_charges": null, "transition_levels": null}, "ground_state": {"method": "r²SCAN", "program": "our DFT code", "energy_above_hull_meV_per_atom": 0, "magnetic_order": "none"}, "notes_on_the_results": {"notes": ["Charges from +3 to −1 were calculated, in a supercell of 120 atoms whose images lie 10.4 Å apart. There, at one mean-value k-point, away from Γ, VASP relaxed 17 defect structures with PBEsol, and then, with r²SCAN, the best at each charge that the defect held. A relaxation stops, often at its first step in the second functional, once it is predicted to gain under 4 meV more in the first or 8 meV in the second, and that gain is counted. One that runs out of steps may have up to 50 meV left. The size correction (after Kumagai and Oba) uses a static permittivity of 16 to 25 by axis. Of three sites it is on the one that is lowest at a charge of −1, by 0.41 and 0.48 eV in PBEsol. Its other charges were started only there, and on another site its levels may differ. Of the four sites that Sr has, only three were calculated.", "VASP then ran DD-RSH-CAM on four of the defect's structures and on the perfect cell, with the atoms held. Those are the states that were stable in r²SCAN or might become so, and the hybrid hasn't tested any other charge. The valence-band top is the perfect cell's highest level, moved by r²SCAN's step from its k-point to the true top, and the gap of 3.4 eV is DD-RSH-CAM's by our DFT code. These values leave out spin–orbit coupling, which widens the ground state's gap by 0.03 eV. DD-RSH-CAM's share of exact exchange falls from 100% at short range to 22% at long range, which is the inverse of the crystal's electronic permittivity, and is half way between at 0.4 Å.", "Its levels in DD-RSH-CAM aren't settled, since not every run finished soundly.", "Counting from the valence-band top, the study from r²SCAN's energies, in HSE06's gap of 2.4 eV, has (+2/−1) unsettled at 1.26 eV. Not all of that study's levels are settled.", "These further numbers aren't settled. By DD-RSH-CAM's own states, at +2, +1 and −1, (+2/−1) lies 1.10 eV below the conduction-band bottom."]}, "run_times": {"this_property": ["Our DFT code, r²SCAN DFPT permittivity and Born charges with their ground state (60 atoms, 24 k-points, further k-points of its own for the field's response): 6.1 min on 16 vCPUs (Intel Xeon).", "Our DFT code, RPA@r²SCAN dielectric matrix at one q-point with its ground state (60 atoms, 2 k-points, 3,859 empty bands, 100 eV screening cutoff): 14 min on 16 vCPUs (Intel Xeon).", "Our DFT code, DD-RSH-CAM single point (60 atoms, 8 k-points): 5.9 min on 32 vCPUs (Intel Xeon).", "Our DFT code, DD-RSH-CAM's screened stand-in single point with band energies (60 atoms, 8 k-points, bands at 3 k-points): 9.3 min on 32 vCPUs (Intel Xeon).", "Our DFT code, r²SCAN single point (60 atoms, 12 k-points): 12 s on 16 vCPUs (Intel Xeon).", "Our DFT code, HSE06 single point with band energies (60 atoms, 8 k-points, bands at 3 k-points): 4.8 min on 32 vCPUs (Intel Xeon).", "Our DFT code, r²SCAN single point with band energies (60 atoms, 30 k-points, bands at 4 k-points): 33 s on 16 vCPUs (Intel Xeon).", "Our DFT code, r²SCAN DFPT Γ-point phonons, permittivity and Born charges with their ground state (60 atoms, 24 k-points, further k-points of its own for the field's response): 22 min on 16 vCPUs (Intel Xeon).", "pydefect, finite-size charge corrections, 25 runs: 2 to 5 s each on 4 vCPUs, summing to 70 s.", "Its runs, timed or not, include those on the perfect crystal, and the semilocal search for the defect's structures."]}}